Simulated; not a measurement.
{"formula": "Mg2Ir5SiB2", "space_group": "P4/mbm", "property": "surface energy and work function", "of": {"face": "(1 1 0)", "termination": "half a plane of Si, with 2 Ir at 0.90 Å beneath it as cut"}, "method": {"name": "r²SCAN on a slab", "program": "dft", "known_error": "In our r²SCAN tests, work functions were 0.2 eV too low on average and up to 0.7 (37 faces of 16 crystals), and five elements' mean surface energies within 21% of measurement; compounds' are untested."}, "notes": ["The surface stress is rough: in our test on one face of a metal, it went from 0.8 to 1.9 N/m with the mesh and the thickness.", "The cut leaves half of one plane on each side, and a face that ends in a whole plane can have very different values.", "The cut breaks 20.9 Ir–Si (2.52 Å), 20.9 Mg–Ir (2.79 Å), 10.5 Ir–Ir (2.92 Å) and 5.2 Mg–B (2.63 Å) bonds per nm², for the two new faces together.", "The slab is bare and stoichiometric. A learned potential (PET-OMat) chose its cut and starting positions, from which r²SCAN relaxed it. A reconstruction may have been missed, and no other thickness was tried.", "The values leave out spin–orbit coupling."], "caution": "Some of these results are doubtful; see the notes after them.", "values": {"surface_energy_J_per_m2": 2.0, "work_function_eV": 4.58, "tensile_surface_stress_averaged_over_directions_N_per_m": 1.8, "outer_atoms_move_out_from_slab_middle_A": {"Si": -0.28}}, "structure": {"cell": {"a": 9.336, "c": 2.893}, "sites": [["Mg", "4g", 0.1749, 0.6749, 0], ["Ir", "2c", 0, 0.5, 0.5], ["Ir", "8j", 0.0723, 0.2092, 0.5], ["Si", "2a", 0, 0, 0], ["B", "4g", 0.3741, 0.8741, 0]], "relaxed_in": "r²SCAN", "starting_structure": "a measured one from the Crystallography Open Database", "slab": {"atoms": 80, "thickness_A": 13.2, "surface_cell": {"a": 5.79, "b": 13.2, "gamma": 90.0}}}, "ground_state": {"method": "r²SCAN", "program": "dft", "energy_above_hull_meV_per_atom": 0, "magnetic_order": "none"}, "notes_on_the_results": {"notes": ["Relaxing moves B atoms by up to 1.1 Å, so the values are of a face that has rearranged, and may no longer end as it was cut."]}, "run_times": {"this_property": ["The learned potential PET-OMat, first guess at the structure, which DFT may not use (20 atoms): 8 s on 4 vCPUs (AMD EPYC).", "The learned potential PET-OMat, screening and relaxations of candidate slabs, 3 runs (at most 112 atoms): from 61 s (1 face) to 2.5 min (9 faces) on 16 vCPUs, summing to 4.6 min.", "r²SCAN relaxation in a fixed cell, 3 runs (cell with vacuum): from 73 s (40 atoms, 52 k-points, 4 steps) to 3.4 min (60 atoms, 26 k-points, 11 steps) on 16 vCPUs (AMD EPYC), summing to 6.9 min.", "r²SCAN relaxation in a fixed cell (80 atoms, 21 k-points, cell with vacuum, 5 steps): 6 s on one H100 GPU.", "r²SCAN single point, 3 runs (cell with vacuum): from 82 s (40 atoms, 114 k-points) to 1.7 min (60 atoms, 57 k-points) on 16 vCPUs (AMD EPYC), summing to 4.6 min.", "r²SCAN single point, 3 runs: from 2.5 min (20 atoms, 912 k-points) to 9.0 min (40 atoms, 500 k-points) on 4 vCPUs, summing to 16 min.", "r²SCAN single point (20 atoms, 798 k-points): 67 s on 4 vCPUs (Intel Xeon 6975P-C).", "Together these used 5.5 vCPU-hours and 6 s of an H100.", "These runs were for 4 cuts of its faces together."]}}